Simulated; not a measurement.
{"formula": "Cd2TeSe", "space_group": "P3m1", "property": "Seebeck coefficient against doping and temperature", "of": {"carriers": "electrons"}, "method": {"name": "Boltzmann equation at a constant relaxation time, on r²SCAN's bands with spin–orbit coupling and without rVV10", "program": "The DFT code and BoltzTraP2 26.3.1", "known_error": "In our tests on 18 doped crystals with gaps under 1 eV in r²SCAN, it missed 76 measured coefficients by 24 μV/K in the median, and nine in ten by under 100."}, "notes": ["BoltzTraP2 interpolated the bands from 93 k-points that symmetry leaves distinct, and misses further points near the edges by about 1 meV.", "The undoped values hang on the gap, and the coefficient above all on the assumption that electrons and holes have the same relaxation time. At 300 K they hold only for a perfect crystal, since a real one's defects can outnumber so few carriers.", "Each mass is that of one parabolic band with as many electrons and the same conductivity or Seebeck coefficient. Those are of the electrons alone, and count the undoped crystal's own among them.", "The values without an axis are for grains of all orientations side by side.", "While one sign of carrier conducts, the coefficient depends on how the relaxation time changes with energy, and not on its length. The second set of values has scattering in proportion to the density of states, which in doped crystals missed measurements by more, nearly always falling short, and sometimes had the wrong sign.", "The highest power factor is sought among the dopings of 10¹⁷ to 10²¹ per cm³ that give the coefficient the carriers' own sign, and leave the Fermi level within 0.5 eV of the gap.", "Doping only moves the Fermi level in the static crystal's bands, which is crude at 10²¹ per cm³. Phonon drag and polarons are left out, and whether the crystal can be so doped or so heated isn't calculated.", "The remaining notes are on the crystal's structure and ground state.", "Without spin–orbit coupling, a narrow gap in r²SCAN+rVV10 of a compound of Sb, Te, Hg or Tl can be too wide as well as too narrow.", "With spin–orbit coupling a gap in r²SCAN+rVV10 is usually too narrow, so it needn't be nearer the real one than the gap without."], "caution": "Some of these results are doubtful; see the notes after them.", "structure": {"cell": {"a": 4.459, "c": 7.303}, "sites": [["Cd", "1a", 0, 0, 0], ["Cd", "1b", "1/3", "2/3", 0.4678], ["Te", "1a", 0, 0, 0.613], ["Se", "1b", "1/3", "2/3", 0.1059]], "relaxed_in": "r²SCAN+rVV10", "starting_structure": "a calculated one from the Materials Project"}, "values": {"net_doping_per_cm3": [1e+18, 1e+19, 1e+20, 1e+21], "seebeck_coefficient_microvolt_per_K": {"300 K": [-200, -68, null, null], "600 K": [-288, -128, null, null], "900 K": [-236, -174, -65, null]}, "seebeck_coefficient_with_scattering_by_density_of_states_microvolt_per_K": {"300 K": [-146, -31, null, null], "600 K": [-227, -70, null, null], "900 K": [-235, -107, -13, null]}, "seebeck_coefficient_by_axis_microvolt_per_K": {"a": {"300 K": [-200, -68, null, null], "600 K": [-286, -128, null, null], "900 K": [-204, -174, -67, null]}, "c": {"300 K": [-201, -68, null, null], "600 K": [-292, -127, null, null], "900 K": [-299, -174, -61, null]}}, "conductivity_over_relaxation_time_1e18_per_ohm_m_s": {"300 K": [0.26, 2.1, null, null], "600 K": [0.23, 2.0, null, null], "900 K": [0.37, 1.9, 12, null]}, "conductivity_over_relaxation_time_by_axis_1e18_per_ohm_m_s": {"a": {"300 K": [0.25, 2.1, null, null], "600 K": [0.23, 1.9, null, null], "900 K": [0.37, 1.8, 12, null]}, "c": {"300 K": [0.28, 2.3, null, null], "600 K": [0.25, 2.1, null, null], "900 K": [0.37, 2.0, 13, null]}}, "undoped_seebeck_coefficient_microvolt_per_K": {"300 K": -415, "600 K": -244, "900 K": -182}, "undoped_seebeck_coefficient_with_scattering_by_density_of_states_microvolt_per_K": {"300 K": -735, "600 K": -384, "900 K": -264}, "undoped_seebeck_coefficient_by_axis_microvolt_per_K": {"a": {"300 K": -272, "600 K": -164, "900 K": -123}, "c": {"300 K": -778, "600 K": -434, "900 K": -318}}, "undoped_conductivity_over_relaxation_time_1e18_per_ohm_m_s": {"300 K": 0.00018, "600 K": 0.036, "900 K": 0.27}, "undoped_conductivity_over_relaxation_time_by_axis_1e18_per_ohm_m_s": {"a": {"300 K": 0.00019, "600 K": 0.038, "900 K": 0.28}, "c": {"300 K": 0.00015, "600 K": 0.032, "900 K": 0.24}}, "undoped_carriers_of_each_sign_per_cm3": {"300 K": 510000000000000.0, "600 K": 1.2e+17, "900 K": 1.1e+18}, "fermi_level_above_the_conduction_band_bottom_eV": {"300 K": [0.02, 0.15, null, null], "600 K": [-0.04, 0.13, null, null], "900 K": [-0.08, 0.1, 0.49, null]}, "conductivity_mass_in_electron_masses": {"300 K": [0.11, 0.13, null, null], "600 K": [0.12, 0.14, null, null], "900 K": [0.14, 0.15, 0.23, null]}, "seebeck_mass_in_electron_masses": {"300 K": [0.096, 0.11, null, null], "600 K": [0.1, 0.11, null, null], "900 K": [0.11, 0.12, 0.16, null]}, "highest_power_factor_over_relaxation_time_1e10_W_per_m_K2_s": {"300 K": 1.2, "600 K": 3.3, "900 K": 6.0}, "doping_at_that_power_factor_per_cm3": {"300 K": 3e+18, "600 K": 1e+19, "900 K": 2e+19}, "seebeck_coefficient_at_that_power_factor_microvolt_per_K": {"300 K": -136, "600 K": -130, "900 K": -124}, "gap_of_these_bands_eV": 0.44}, "ground_state": {"method": "r²SCAN+rVV10", "program": "dft", "energy_above_hull_meV_per_atom": 21, "magnetic_order": "none"}, "notes_on_the_results": {"notes": ["The undoped crystal's own electrons and holes change the coefficient by 10 μV/K or more up to 10¹⁸ per cm³ at 900 K, and the second set's often at heavier doping and lower temperature too. Those values hang on the gap, and on giving electrons and holes the same relaxation time. r²SCAN usually makes a gap too narrow. HSE06 gives these bands a gap of 0.78 eV.", "The bands have a gap of 0.44 eV, against a gap of 0.69 eV without spin–orbit coupling.", "Within 0.3 eV of their bottom, the conduction bands have minima at Γ (one valley).", "A null Seebeck coefficient at one doping is where the Fermi level would lie over 0.5 eV beyond the gap, which wasn't calculated.", "The remaining notes are on the crystal's structure and ground state.", "Another structure of this formula, one from the Materials Project in space group P-4m2, lies 6 meV per atom below the crystal."]}, "run_times": {"this_property": ["r²SCAN single point, 2 runs (4 atoms): 4 s (100 k-points) and 7 s (375 k-points) on 4 vCPUs (AMD EPYC).", "r²SCAN single point with band energies, 2 runs (4 atoms, 240 k-points): 5 s (bands at 3 k-points) and 13 s (bands at 139 k-points) on 4 vCPUs (AMD EPYC).", "r²SCAN+SOC single point with band energies, 4 runs (4 atoms, 196 k-points): from 18 s (bands at 15 k-points) to 29 s (bands at 44 k-points) on 4 vCPUs (AMD EPYC), summing to 93 s.", "BoltzTraP2, band interpolation and Boltzmann transport (4 atoms, 8 bands, 93 irreducible k-points): 18 s on 4 vCPUs (AMD EPYC).", "BoltzTraP2, band interpolation and search for valleys (4 atoms, 8 bands, 93 irreducible k-points): 14 s on 4 vCPUs (AMD EPYC).", "Together these used 10 vCPU-minutes."]}}